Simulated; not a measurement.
{"title": "HF splitting its H–F bond over ZrF₂ and O, with H₂O as the proton's relay, on fluorinated monoclinic ZrO₂(001), with 7.5 bridging F per nm²", "sort": "a cation's further halogenation", "process": "chemical etching, by neutral molecules or atoms in a vacuum, with no ions, light or solvent", "equation": "*ZrF₂ + *O + HF(g) + H₂O(g) → *ZrF₂–F + *O–H + H₂O(g)", "notation": "A star marks an atom that is bound to the rest of the solid, a dot a dangling bond, and (g) one molecule or atom in the gas. A cation is written with every halogen that touches it, shared ones included, and without its other anions, so that isn't its valence.", "surface": "fluorinated monoclinic ZrO₂(001), with 7.5 bridging F per nm².", "molecules": ["HF, hydrogen fluoride", "H₂O, water"], "series": [{"series": "A molecule parts over two of the surface's atoms (the etchant: HF; the surface: fluorinated monoclinic ZrO₂(001), with 7.5 bridging F per nm²; the site: 1; the cation's halogens: F₂; the atoms to which its halves are drawn: Zr and O)", "what_changes": "the proton's relay", "here": "H₂O"}, {"series": "A molecule parts over two of the surface's atoms (the etchant: HF; the proton's relay: H₂O; the cation's halogens: F₂; the atoms to which its halves are drawn: a cation and O)", "what_changes": "the surface and its site", "here": "fluorinated monoclinic ZrO₂(001), with 7.5 bridging F per nm²; site 1, Zr and O"}], "method": {"slab": "The slab was cut from the bulk crystal, with 4 trilayers, of which the lowest is held. Water was split on it, at places that were sought with the learned potential PET-MAD and ranked in r²SCAN+rVV10, and each OH was then replaced by F. Its back has the same ending, which is held too. For this record DFT relaxed all but the 28 held atoms of the slab's 104 (Zr₃₂O₅₆F₁₆), in a periodic cell of 10.26 by 10.46 Å at 90° (1.07 nm²) that is 27.5 Å high. The cell's sides and the held atoms' places were set beforehand, with our DFT code, another plane-wave PAW code.", "dft": "Plane-wave PAW DFT in VASP 6.6.1, with a cutoff of 500 eV, the Γ point alone, Gaussian smearing of 0.01 eV and a dipole correction. Each gas is one molecule in a box, at the same cutoff. The PAW datasets are VASP's F_GW_new, H_GW, O_GW_new and Zr_sv_GW, whose projectors are applied in real space on slabs. Structures were converged on r²SCAN+rVV10's own forces, to 0.03 eV/Å unless a doubt says otherwise, by our optimiser, in which a learned potential only chooses the next point. Each energy is then a single point from a fresh start, with its total moment held at a whole number. Where a closed shell on a slab had orbitals that polarise easily, or a narrow gap, a start with opposed moments was tried too, and a triplet if that won, if the gap was narrow or, in r²SCAN+rVV10, if one atom had filled and empty levels close together. A molecule with a small gap was tried at other total moments. Other methods began from r²SCAN+rVV10's moments, and on a slab kept an open shell's total. The lowest state is given, and that search can miss a lower one. The values in HSE06-D3(BJ), rev-vdW-DF2 and RPBE are such single points on r²SCAN+rVV10's structures, and not those methods' own minima or saddles. RPBE has no dispersion term, so can put a state that dispersion binds, as it does a large adsorbed molecule, far too high. Short launches in RPBE start each run, seed its spins, and print the charges of r²SCAN+rVV10's orbitals, which they then hold still. Their energies and forces, of which VASP can warn, aren't used. HSE06's exact exchange is on VASP's coarser grid (PRECFOCK = Fast), which by an estimate puts about 1% of such cases off by 0.02 to 0.05 eV, or over 10% of a small value.", "search": "Paths were searched with the potential PET-MAD (PET-MAD-S 1.6, learned from r²SCAN without spin), with D3(BJ) added. From 5 choices of reacting atoms it relaxed 165 poses with the bonds half made, tried to climb from 26 of them to saddles, and drove the bonds from 16 other starts, and found 15 paths, repeats included. The choices were of these sorts: over two bonded atoms; over two atoms that aren't bonded. One of the lowest paths was then tried in DFT. A lower path, or another reaction altogether, may exist. Any barrier between the gas and the path's start wasn't searched for in DFT. Beside those counts, a second search from 40 new starts, with another learned potential, offered DFT two further paths. The lowest product was also sought by a second search, from new starts.", "zero_point_terms": "They are harmonic, from the vibrations of 13 atoms at and around the reacting bonds, with all the others held. DFT's are from central differences of 0.03 Å, which soften the turning of an X–H, so that a free H₂'s or HF's reads up to about 200i cm⁻¹. "}, "known_errors": ["This sort of step hasn't been checked against measurements. Where 17 saddles from the same search were set against experiments, mostly for small molecules on silicon and metals, r²SCAN+rVV10's energy from the gas was off by 0.38 eV on average (70% of their mean size), and too low in 16. These checks, and any counts of repeated searches, are from calculations in our DFT code, another code. The quickest 26 of 28 steps that were searched afresh in both codes had the same sort of outcome, though in one a search found only a part of the path. Their r²SCAN+rVV10 barriers and other energies differed by a mean 0.018 eV (under 2%), and by at most 0.05 eV but for two reaction energies (0.13 and 0.28 eV), whose searches probably found different products. The other 2 weren't compared.", "In a random 44 steps with a whole barrier, a harder search from another seed moved that by a mean 0.04 eV (3%), and lowered no highest saddle by over 0.05 eV, but in two it found only a barrier 0.3 or 0.5 eV (5 or 48%) higher. Of eight with a partial or stray path, it lowered one by 1.05 eV (75% of those barriers' mean). Of 11 with no barrier, it gave a saddle in one. ", "Energies are electronic ones, extrapolated to no smearing, with no zero-point, thermal or entropy terms and no spin–orbit coupling. They hold for this slab and coverage, and the slab's size wasn't varied for this case."], "reacting_bonds": {"mechanism_searched": "The molecule's F goes to Zr. Its H goes to O. The proton goes by way of H₂O, which takes it and gives up one of its own.", "site_and_mechanism": "over two bonded atoms", "bonds_to_form": ["Zr89–F105", "O107–H106", "O97–H108"], "bonds_to_break": ["F105–H106", "O107–H108"], "bonds_free_to_break_or_stay": ["Zr89–O97"]}, "outcome": "No barrier was found along this path. DFT followed it downhill to the reacted state. It starts 0.75 eV below the reactants apart, with the gas's nearest atom 2.7 Å from one of the surface's. The gas can also stay whole, as the adsorbed complex, and the barrier from that is unknown. The step's largest rise is from the path's end to the products apart.", "values": [{"quantity": "barrier from the path's start to its end", "definition": "No saddle was found, in r²SCAN+rVV10. The other methods didn't test that.", "eV": {"r²SCAN+rVV10": 0.0}}, {"quantity": "largest rise", "definition": "Each method's own largest rise from one state to a later one, between the reactants and the products, among the states that it calculated. In r²SCAN+rVV10 it's from the path's end to the products apart.", "eV": {"r²SCAN+rVV10": 0.68, "HSE06-D3(BJ)": 0.63, "rev-vdW-DF2": 0.62, "RPBE": 0.34}, "agreement": "The slab's 3 methods with dispersion span 0.06 eV, or 9% of r²SCAN+rVV10's value.", "zero_point_term_to_add_eV": {"r²SCAN+rVV10": -0.1}}, {"quantity": "adsorption energy", "definition": "The energy of the adsorbed complex less that of the reactants apart. It's negative where the gas binds, before it reacts. Only places near the reacting sites were searched.", "eV": {"r²SCAN+rVV10": -1.99, "HSE06-D3(BJ)": -1.86, "rev-vdW-DF2": -1.78, "RPBE": -1.0}, "agreement": "The slab's 3 methods with dispersion agree on the sign, and span 0.21 eV, or 11% of r²SCAN+rVV10's value. RPBE, without dispersion, has the same sign as r²SCAN+rVV10.", "zero_point_term_to_add_eV": {"r²SCAN+rVV10": 0.18}}, {"quantity": "reaction energy", "definition": "The energy of the products apart less that of the reactants apart. It's negative where the step releases energy. The surface after was relaxed from this path's end, and may not be in its lowest form.", "eV": {"r²SCAN+rVV10": -1.53, "HSE06-D3(BJ)": -1.41, "rev-vdW-DF2": -1.33, "RPBE": -0.87}, "agreement": "The slab's 3 methods with dispersion agree on the sign, and span 0.20 eV, or 13% of r²SCAN+rVV10's value. RPBE, without dispersion, has the same sign as r²SCAN+rVV10.", "zero_point_term_to_add_eV": {"r²SCAN+rVV10": 0.1}}, {"quantity": "reaction energy before anything leaves", "definition": "The energy of the path's end less that of the reactants apart.", "eV": {"r²SCAN+rVV10": -2.2, "HSE06-D3(BJ)": -2.04, "rev-vdW-DF2": -1.96, "RPBE": -1.21}, "agreement": "The slab's 3 methods with dispersion agree on the sign, and span 0.24 eV, or 11% of r²SCAN+rVV10's value. RPBE, without dispersion, has the same sign as r²SCAN+rVV10.", "zero_point_term_to_add_eV": {"r²SCAN+rVV10": 0.2}}, {"quantity": "desorption energy of what leaves", "definition": "The energy of the products apart less that of the path's end. It includes the surface's relaxation afterwards, and no barrier to it was searched for.", "eV": {"r²SCAN+rVV10": 0.68, "HSE06-D3(BJ)": 0.63, "rev-vdW-DF2": 0.62, "RPBE": 0.34}, "agreement": "The slab's 3 methods with dispersion agree on the sign, and span 0.06 eV, or 9% of r²SCAN+rVV10's value. RPBE, without dispersion, has the same sign as r²SCAN+rVV10.", "zero_point_term_to_add_eV": {"r²SCAN+rVV10": -0.1}}], "notes": ["A separate search over sites and conformers found no product of this equation alone that lies more than 0.05 eV below this path's."], "states": {"about": "All of these are r²SCAN+rVV10's, unless a key names another method. An atom's number is its place in the cell, and a bonded neighbour is any atom within about 1.3 times the sum of the covalent radii, which at a saddle can be a mere contact. Energies count from the surface before the step, with any arriving gas far away. Stiff vibrations are the harmonic ones above 1300 cm⁻¹, of the atoms around the reacting bonds alone. A slab's gap and edges are those of the whole thin slab at its k-points, surface states and underside included, so they aren't the material's own. Where a molecule has no bound empty level, its LUMO is a state of its box. The dipole is the whole cell's, and is positive where its positive end is on top. Bader's charges are from VASP's smooth valence density, in basins that critic2 found, and in tests lay up to 0.23 e from those of our DFT code (about 6% of Si's, and 10% of H's). ", "in_order": [{"state": "the surface before the step", "is": "a minimum", "lengths_Å": {"Zr89–O97": 1.93}, "bonded_neighbours_Å": {"Zr89": "O97 1.93, O81 2.05, O77 2.11, O73 2.18, F102 2.11, F94 2.14", "O97": "Zr89 1.93, Zr87 1.97"}, "bader_charges_e": {"Zr89": 2.67, "O97": -1.17}, "gap_eV": {"r²SCAN+rVV10": 4.43, "HSE06-D3(BJ)": 5.55}, "band_edges_from_the_vacuum_eV": {"r²SCAN+rVV10": {"highest_filled": -8.13, "lowest_empty": -3.71}, "HSE06-D3(BJ)": {"highest_filled": -8.92, "lowest_empty": -3.36}}, "dipole_e_Å": 0.01, "angles_deg": {"Zr89–O97–Zr87": 114}}, {"state": "the first arriving gas", "is": "a molecule of HF", "lengths_Å": {"F105–H106": 0.92}, "stiff_vibrations_per_cm": [4055], "bonded_neighbours_Å": {"F105": "H106 0.92", "H106": "F105 0.92"}, "bader_charges_e": {"F105": -0.77, "H106": 0.77}, "homo_lumo_gap_eV": {"r²SCAN+rVV10": 9.72, "HSE06-D3(BJ)": 10.73}}, {"state": "the second arriving gas", "is": "a molecule of H₂O", "lengths_Å": {"O107–H108": 0.96}, "stiff_vibrations_per_cm": [1629, 3778, 3882], "bonded_neighbours_Å": {"O107": "H108 0.96, H109 0.96", "H108": "O107 0.96"}, "bader_charges_e": {"O107": -1.25, "H108": 0.62}, "homo_lumo_gap_eV": {"r²SCAN+rVV10": 7.19, "HSE06-D3(BJ)": 7.95}}, {"state": "the adsorbed complex", "is": "a minimum off the path, the lowest that was found with the gas whole, which may lie at another site", "energy_eV": -1.99, "lengths_Å": {"O107–H106": 2.76, "F105–H106": 1.0, "O107–H108": 0.96, "O107–Zr92": 2.23, "H106–O97": 1.43}, "stiff_vibrations_per_cm": [1620, 2557, 3186, 3797], "bonded_neighbours_Å": {"Zr92": "O98 1.96, O83 2.07, O79 2.18, O107 2.23, O74 2.27, F104 2.12, F96 2.17", "O97": "Zr89 1.97, Zr87 2.03", "F105": "H106 1.00", "H106": "F105 1.00", "O107": "H108 0.96, H109 1.00, Zr92 2.23", "H108": "O107 0.96"}, "bader_charges_e": {"Zr92": 2.72, "O97": -1.25, "F105": -0.8, "H106": 0.75, "O107": -1.34, "H108": 0.69, "sum over the atoms from the gas": 0.01}, "gap_eV": {"r²SCAN+rVV10": 4.42, "HSE06-D3(BJ)": 5.55}, "dipole_e_Å": 0.06, "other_bonds_since_the_reactants": "Zr92–O107 formed"}, {"state": "the path's start", "is": "no minimum, but the point from which DFT's free relaxation began, as the potential's search placed it", "energy_eV": -0.75, "lengths_Å": {"Zr89–F105": 3.57, "O107–H106": 1.61, "O97–H108": 2.7, "F105–H106": 0.96, "O107–H108": 0.97, "Zr89–O97": 1.95}}, {"state": "the path's end", "is": "a minimum", "energy_eV": -2.2, "lengths_Å": {"Zr89–F105": 1.97, "O107–H106": 0.97, "O97–H108": 1.02, "F105–H106": 1.85, "O107–H108": 1.56, "Zr89–O97": 2.1}, "stiff_vibrations_per_cm": [1641, 2766, 3605, 3808], "bonded_neighbours_Å": {"Zr89": "F105 1.97, F94 2.12, F102 2.12, O81 2.06, O97 2.10, O77 2.22, O73 2.33", "O97": "H108 1.02, Zr87 2.07, Zr89 2.10", "F105": "Zr89 1.97", "H106": "O107 0.97", "O107": "H109 0.96, H106 0.97", "H108": "O97 1.02"}, "bader_charges_e": {"Zr89": 2.77, "O97": -1.33, "F105": -0.72, "H106": 0.67, "O107": -1.28, "H108": 0.69}, "gap_eV": {"r²SCAN+rVV10": 4.41, "HSE06-D3(BJ)": 5.54}, "dipole_e_Å": 0.07}, {"state": "the surface after the step", "is": "a minimum", "lengths_Å": {"Zr89–F105": 1.93, "O97–H108": 0.97, "Zr89–O97": 2.14}, "stiff_vibrations_per_cm": [3755], "bonded_neighbours_Å": {"Zr89": "F105 1.93, F94 2.11, F102 2.12, O81 2.06, O97 2.14, O77 2.24, O73 2.33", "O97": "H108 0.97, Zr87 2.10, Zr89 2.14", "F105": "Zr89 1.93", "H108": "O97 0.97"}, "bader_charges_e": {"Zr89": 2.77, "O97": -1.31, "F105": -0.7, "H108": 0.68}, "gap_eV": {"r²SCAN+rVV10": 4.41, "HSE06-D3(BJ)": 5.54}, "band_edges_from_the_vacuum_eV": {"r²SCAN+rVV10": {"highest_filled": -8.2, "lowest_empty": -3.79}, "HSE06-D3(BJ)": {"highest_filled": -9.0, "lowest_empty": -3.46}}, "dipole_e_Å": -0.03}, {"state": "the leaving gas", "is": "a molecule of H₂O", "lengths_Å": {"O107–H106": 0.96}, "stiff_vibrations_per_cm": [1634, 3782, 3885], "bonded_neighbours_Å": {"H106": "O107 0.96", "O107": "H106 0.96, H109 0.96"}, "bader_charges_e": {"H106": 0.62, "O107": -1.24}, "homo_lumo_gap_eV": {"r²SCAN+rVV10": 7.2, "HSE06-D3(BJ)": 7.96}}]}, "structures": {"about": "Positions in Å of the reacting groups and the atoms that hold them, with the vacuum along +z. The minima and saddles are r²SCAN+rVV10's. The slab is periodic in its plane, so two bonded atoms may be printed a cell apart.", "the path's start": "O73 2.75 1.29 13.73; O77 3.19 -1.26 14.02; O81 5.10 1.65 14.76; Zr87 1.68 2.78 15.09; Zr89 3.74 0.25 15.40; F94 5.41 -1.00 15.84; O97 2.46 1.42 16.29; F102 2.73 -1.23 16.51; F105 4.33 0.18 18.93; H106 3.44 0.27 19.26; O107 1.89 0.54 19.61; H108 1.63 1.06 18.84; H109 1.72 1.10 20.37", "the path's end": "O73 2.73 1.32 13.79; O77 3.23 -1.26 14.04; O81 5.11 1.64 14.69; Zr87 1.63 2.83 14.98; Zr89 3.84 0.26 15.54; F94 5.43 -1.12 15.74; O97 2.23 1.37 16.31; F102 2.72 -1.25 16.52; F105 4.59 0.76 17.29; H106 3.61 1.58 18.63; O107 2.74 1.98 18.76; H108 2.33 1.61 17.30; H109 2.89 2.93 18.73"}, "run_times": ["search for the step's paths with the learned potential PET-MAD and D3(BJ) (109 atoms): 4,511 s on 16 vCPUs (AMD EPYC).", "starts for a second search with the learned potential PET-MAD and D3(BJ) (109 atoms): 373 s on 8 vCPUs (AMD EPYC).", "searches for saddles and their ends with a learned potential, and not DFT (109 atoms): 92 s on one shared H100.", "single points on a second search's paths with the learned potential PET-MAD and D3(BJ) (109 atoms): 121 s on 4 vCPUs (AMD EPYC).", "r²SCAN+rVV10 relaxation in VASP, with the learned potential PET-MAD choosing the steps, 8 runs (104 to 109 atoms): 278 to 1,003 s each on 32 vCPUs (AMD EPYC, Intel Xeon).", "r²SCAN+rVV10 single point in VASP, after a rough start in RPBE, 10 runs (104 to 109 atoms): 244 to 503 s each on 32 vCPUs (AMD EPYC, Intel Xeon).", "r²SCAN+rVV10 relaxation of a molecule in VASP, with the learned potential PET-MAD choosing the steps, 3 runs (2 to 3 atoms): 79 to 112 s each on 8 vCPUs (AMD EPYC).", "r²SCAN+rVV10 single point of a molecule in VASP, after a rough start in RPBE, 3 runs (2 to 3 atoms): 91 to 107 s each on 8 vCPUs (AMD EPYC).", "r²SCAN+rVV10 search for saddles and their ends in VASP, with the learned potential PET-MAD choosing the steps (109 atoms): 1,407 s on 32 vCPUs (AMD EPYC).", "search for the lowest product with the learned potential PET-MAD and D3(BJ), 2 runs (106 to 109 atoms): 362 to 407 s each on 16 vCPUs (AMD EPYC).", "first guesses at the step's saddles with the learned potential PET-MAD and D3(BJ) (106 atoms): 475 s on 16 vCPUs (AMD EPYC).", "relaxations with a learned potential, and not DFT (106 atoms): 46 s on one shared H100.", "checks of the proposed structures with the learned potential PET-MAD and D3(BJ) (106 atoms): 24 s on 8 vCPUs (AMD EPYC).", "rev-vdW-DF2 single point of a molecule in VASP, after a rough start in RPBE, 3 runs (2 to 3 atoms): 34 to 41 s each on 8 vCPUs (AMD EPYC, Intel Xeon).", "RPBE single point of a molecule in VASP, after a rough start in RPBE, 3 runs (2 to 3 atoms): 16 to 20 s each on 8 vCPUs (AMD EPYC, Intel Xeon).", "HSE06-D3(BJ) single point of a molecule in VASP, after a rough start in RPBE, 3 runs (2 to 3 atoms): 25 to 33 s each on 8 vCPUs (AMD EPYC, Intel Xeon).", "rev-vdW-DF2 single point in VASP, after a rough start in RPBE, 4 runs (104 to 109 atoms): 241 to 346 s each on 16 vCPUs (AMD EPYC, Intel Xeon).", "RPBE single point in VASP, after a rough start in RPBE, 4 runs (104 to 109 atoms): 240 to 278 s each on 16 vCPUs (AMD EPYC, Intel Xeon).", "HSE06-D3(BJ) single point in VASP, after a rough start in RPBE, 4 runs (104 to 109 atoms): 699 to 886 s each on 32 vCPUs (AMD EPYC, Intel Xeon).", "r²SCAN+rVV10 force constants by finite differences in VASP, 4 runs (104 to 109 atoms): 4,323 to 8,520 s each on 32 vCPUs (AMD EPYC, Intel Xeon).", "r²SCAN+rVV10 force constants by finite differences in VASP, 3 runs (2 to 3 atoms): 263 to 425 s each on 8 vCPUs (AMD EPYC, Intel Xeon)."]}